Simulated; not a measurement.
{"formula": "MgCdTe2", "space_group": "R3m", "property": "spin–orbit splittings at the band edges", "method": {"name": "r²SCAN with spin–orbit coupling", "program": "dft", "known_error": "In our tests on 11 semiconductors with no atom heavier than tellurium, r²SCAN's split-off energies were typically 5% under the measured ones (in Carrier and Wei, arXiv:cond-mat/0403409), while its gaps are usually too narrow, and its spin splittings have had only one test against measurement (Sakano et al., arXiv:1205.3005)."}, "notes": ["The bands, and so the gap, were made self-consistent with spin–orbit coupling, with no atom moved.", "The remaining notes are on the crystal's structure and ground state.", "The gap in r²SCAN+rVV10 is typically 20 to 30% too narrow, by our tests.", "With spin–orbit coupling a gap in r²SCAN+rVV10 is usually too narrow, so it needn't be nearer the real one than the gap without."], "values": {"r²SCAN_gap_without_the_coupling_eV": 1.89, "r²SCAN_gap_with_the_coupling_eV": 1.63, "valence_top_at": "Γ", "conduction_bottom_at": "Γ", "valence_spin_splitting_meV": 0, "valence_spin_splitting_coefficient_α_eV_Å": "under 0.05", "conduction_spin_splitting_meV": 2, "conduction_spin_splitting_coefficient_α_eV_Å": 0.22}, "structure": {"cell": {"a": 4.585, "c": 22.402}, "sites": [["Mg", "3a", 0, 0, 0], ["Cd", "3a", 0, 0, 0.4986], ["Te", "3a", 0, 0, 0.3725], ["Te", "3a", 0, 0, 0.8756]], "relaxed_in": "r²SCAN+rVV10", "starting_structure": "a calculated one from the Alexandria database"}, "ground_state": {"method": "r²SCAN+rVV10", "program": "dft", "energy_above_hull_meV_per_atom": 2, "magnetic_order": "none"}, "notes_on_the_results": {"notes": ["Without the coupling, the valence edge at Γ has three levels within 95 meV. With it, the second pair of levels there lies 74 meV lower than the first, and the third 822 meV lower. The closest fit to one threefold level has a split-off energy of 781 meV. That doesn't count as a value, since without the coupling another level lies 778 meV lower, and the coupling here may be strong enough to mingle the two.", "Without the coupling, the conduction edge isn't a threefold level that lies clear of the other bands, so it gets no split-off energy.", "Spins at the valence edge: the band's two branches lie within 1 meV of each other. Near Γ they have no splitting that is linear in k, or one with a coefficient under 0.05 eV Å.", "Spins at the conduction edge: the band's two branches lie 1.8 meV apart. The edge lies 0.004 Å⁻¹ from Γ, where time reversal makes them meet, and under 1 meV lower than the band there. Near Γ they part by 2αk, with a linear coefficient α of 0.22 eV Å across [0 0 1] and next to nothing along it. The spins circle round the point at right angles to k, in Rashba's pattern. Their component along any one axis makes up at most 50% of their squared length, with each direction of k weighted by its splitting squared."]}, "run_times": {"this_property": ["r²SCAN single point, 2 runs (4 atoms): 5 s (64 k-points) and 10 s (256 k-points) on 4 vCPUs (Intel Xeon).", "r²SCAN single point with band energies, 2 runs (4 atoms, 64 k-points): 3 s (bands at 3 k-points) and 18 s (bands at 68 k-points) on 4 vCPUs.", "r²SCAN+SOC single point with band energies (4 atoms, 64 k-points, with a search for the band edges): 22 s on 16 vCPUs (AMD EPYC).", "Together these used 8.3 vCPU-minutes."]}}